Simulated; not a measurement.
{"formula": "Mg5Pd10Si16", "space_group": "F-43m", "property": "surface energy and work function", "of": {"face": "(1 1 0)", "terminations": ["4 Si, with Mg at 0.48 Å beneath it as cut", "Mg3Pd4Si4, with 4 Si at 1.23 Å beneath it as cut"]}, "method": {"name": "r²SCAN on a slab", "program": "dft", "known_error": "In our r²SCAN tests, work functions were 0.2 eV too low on average and up to 0.7 (37 faces of 16 crystals), and five elements' mean surface energies within 21% of measurement; compounds' are untested."}, "notes": ["The surface stress is rough: in our test on one face of a metal, it went from 0.8 to 1.9 N/m with the mesh and the thickness.", "The slab's two sides differ, so its energy and stress are their means, and any pair of numbers is in the order of the terminations.", "The slab is bare and stoichiometric. A learned potential (PET-OMat) chose its cut and starting positions, from which r²SCAN relaxed it, with its middle held. A reconstruction may have been missed, and no other thickness was tried."], "values": {"mean_surface_energy_J_per_m2": 1.31, "work_function_eV": [4.44, 4.51], "mean_tensile_surface_stress_averaged_over_directions_N_per_m": 0.9, "outer_atoms_move_out_from_slab_middle_A": [{"Si": {"least": -0.28, "greatest": -0.09}}, {"Mg": {"least": -0.18, "greatest": -0.06}, "Si": {"least": -0.09, "greatest": 0.02}, "Pd": {"least": -0.23, "greatest": -0.04}}]}, "structure": {"cell": {"a": 12.579}, "sites": [["Mg", "4a", 0, 0, 0], ["Mg", "16e", 0.3464, 0.3464, 0.3464], ["Pd", "16e", 0.1271, 0.1271, 0.1271], ["Pd", "24f", 0.2637, 0, 0], ["Si", "16e", 0.5717, 0.5717, 0.5717], ["Si", "48h", 0.1838, 0.1838, 0.955]], "relaxed_in": "r²SCAN", "starting_structure": "a measured one from the Crystallography Open Database", "slab": {"atoms": 93, "thickness_A": 13.3, "surface_cell": {"a": 8.89, "b": 12.58, "gamma": 90.0}}}, "ground_state": {"method": "r²SCAN", "program": "dft", "energy_above_hull_meV_per_atom": 3, "magnetic_order": "none"}, "notes_on_the_results": {"notes": ["The cut breaks 9.8 Pd–Si (2.39 to 2.58 Å), 8.9 Mg–Pd (2.77 to 3.32 Å), 7.1 Si–Si (2.36 to 2.55 Å), 3.6 Mg–Si (3.19 Å) and 2.7 Pd–Pd (2.84 Å) bonds per nm², besides 11.6 Mg–Si (3.25 to 3.32 Å) and 2.7 Mg–Mg (3.43 Å) contacts, for the two new faces together.", "Another cut of this face gives 1.24 J/m², as the mean of its two sides."]}, "run_times": {"this_property": ["The learned potential PET-OMat, first guess at the structure, which DFT may not use (31 atoms): 7 s on 4 vCPUs (Intel Xeon).", "The learned potential PET-OMat, screening and relaxations of candidate slabs, 4 runs: from 49 s (at most 112 atoms, 1 face) to 4.6 min (at most 200 atoms, 4 faces) on 16 vCPUs, summing to 9.2 min.", "r²SCAN relaxation in a fixed cell, 5 runs (cell with vacuum): from 60 s (62 atoms, 25 k-points, 6 steps) to 4.8 min (93 atoms, 15 k-points, 6 steps) on 16 vCPUs, summing to 13 min.", "r²SCAN single point, 4 runs: from 3.3 min (62 atoms, 49 k-points, cell with vacuum) to 11 min (31 atoms, 539 k-points) on 4 vCPUs (Intel Xeon), summing to 27 min.", "r²SCAN single point, 4 runs (cell with vacuum): from 54 s (62 atoms, 49 k-points) to 4.3 min (93 atoms, 35 k-points) on 16 vCPUs (Intel Xeon), summing to 11 min.", "Together these used 11 vCPU-hours.", "These runs were for 5 cuts of its faces together."]}}